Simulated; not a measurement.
{"formula": "Cs3MoS3", "space_group": "C2/m", "property": "relaxed structure and formation energy", "method": {"name": "r²SCAN+rVV10", "program": "dft"}, "notes": ["A learned potential took the relaxation's first steps, and DFT finished it. No distortion of lower symmetry was looked for, except any that an order of spins or orbitals brings, so the crystal may be unstable against one.", "The hull is built from a list of measured and predicted phases of these elements, in the same method. Most of those were relaxed by a learned potential and then loosely by DFT, which in a few left the potential's cell as it was.", "In our tests the cohesive energies of 22 transition metals missed by 0.4 eV per atom on average, and a compound carries its elements' errors in proportion.", "A label such as Cs1 counts that element's sites, in the structure's order.", "The formation energy is relative to bcc Cs, bcc Mo and orthorhombic S₈.", "Our list of phases has no other structure of this formula, so none was compared.", "The gap in r²SCAN+rVV10 is typically 20 to 30% too narrow, by our tests."], "structure": {"cell": {"a": 9.429, "b": 13.556, "c": 8.555, "beta": 117.02}, "sites": [["Cs", "4e", 0.25, 0.25, 0], ["Cs", "4h", 0, 0.1677, 0.5], ["Cs", "4i", 0.2684, 0, 0.3163], ["Mo", "4i", 0.3976, 0, 0.8605], ["S", "4i", 0.1576, 0, 0.8725], ["S", "8j", 0.0854, 0.3603, 0.2843]], "relaxed_in": "r²SCAN+rVV10", "before_relaxation": {"source": "a guess, made by putting other elements into another crystal's structure, and relaxing or resizing it with learned potentials", "space_group": "C2/m", "cell": {"a": 9.466, "b": 13.699, "c": 8.65, "beta": 117.13}, "sites": [["Cs", "4e", 0.25, 0.25, 0], ["Cs", "4h", 0, 0.1687, 0.5], ["Cs", "4i", 0.2713, 0, 0.3161], ["Mo", "4i", 0.3978, 0, 0.8625], ["S", "4i", 0.1564, 0, 0.8715], ["S", "8j", 0.086, 0.3618, 0.283]]}}, "values": {"formation_energy_eV_per_atom": -1.204, "energy_above_hull_meV_per_atom": 0, "cohesive_energy_eV_per_atom": 3.71, "band_gap_eV": 1.11, "gap_is_direct": false, "least_direct_gap_eV": 1.23, "density_g_per_cm3": 4.03, "volume_Å3_per_atom": 34.79, "magnetic_order": "none", "dimensions_of_bonding": 3, "is_polar": false, "nearest_neighbours_Å": {"Mo–Mo": 2.29, "Mo–S": 2.31, "Cs–S": 3.34}, "neighbours": {"Cs1": "6 S (2 at 3.34, 2 at 3.55 and 2 at 3.74 Å)", "Cs2": "6 S (4 at 3.50 and 2 at 3.64 Å)", "Cs3": "6 S at 3.45 to 3.65 Å", "Mo": "1 Mo at 2.29 Å and 3 S at 2.31 Å [MoS₃, with angles of 109 and 110°]", "S1": "1 Mo at 2.31 Å and 6 Cs at 3.45 to 3.64 Å", "S2": "1 Mo at 2.31 Å and 6 Cs at 3.34 to 3.74 Å"}, "shortest_distances_of_other_pairs_Å": {"Cs–Cs": 3.99}, "lowest_mixture_of_other_formulas": [{"formula": "Cs3MoS4", "space_group": "Pnma", "share_of_atoms": 0.457, "formation_energy_eV_per_atom": -1.249, "structure_is_by_analogy": true}, {"formula": "Cs2S", "space_group": "Pnma", "share_of_atoms": 0.343, "formation_energy_eV_per_atom": -1.279, "structure_is_from": "the Materials Project"}, {"formula": "CsMo3S3", "space_group": "P6_3/m", "share_of_atoms": 0.2, "formation_energy_eV_per_atom": -0.971, "structure_is_from": "the Materials Project"}], "energy_above_that_mixture_meV_per_atom": -1}, "notes_on_the_results": {"notes": ["The relaxed crystal is itself among the listed phases, one built by analogy with a form of K₃GeS₃.", "No moments survive from a start with parallel spins.", "The band gap is indirect, from the zone-boundary point k = (0, 0, 0.5) to a point near k = (0.77, 0, −0.26). The least direct gap lies at a point near k = (0.33, 0, 0.13). Here k is in the reciprocal axes of the conventional cell."], "on_the_method": {"known_error": "On compounds with a large volume per atom in our tests, it missed measured formation enthalpies by 0.06 eV per atom and volumes by 1.7% on average. Its competing phases and elements may have used any of our builds. Put on one zero, their energies agreed within 0.13 meV per atom in nine of ten, but about one magnetic run in fifty ended in another state."}}, "run_times": {"relaxation_and_ground_state": ["The learned potential PET-MAD, first guess at the structure, which DFT may not use (14 atoms): 15 s on 4 vCPUs (AMD EPYC).", "r²SCAN+rVV10 single point, 2 runs (14 atoms): 7 s (3×3×3 k-mesh, spin-polarised) and 19 s (84 k-points) on 16 vCPUs.", "r²SCAN+rVV10 relaxation (14 atoms, 3×3×3 k-mesh, 6 steps): 6 s on 16 vCPUs (AMD EPYC).", "r²SCAN+rVV10 single point with band energies, 3 runs (14 atoms, 3×3×3 k-mesh): from 9 s (bands at 33 k-points) to 17 s (bands at 78 k-points) on 16 vCPUs (Intel Xeon), summing to 38 s.", "Together these used 20 vCPU-minutes."]}}